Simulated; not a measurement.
{"formula": "BaCmAgPo3", "space_group": "Cmcm", "property": "electric field gradients and quadrupole couplings", "method": {"name": "r²SCAN+rVV10", "program": "dft", "known_error": "In our tests on 74 crystals, none a known magnet or with a U, 83 quadrupole couplings lay typically 10% from the measured ones, but small ones can be far off, and in four salts with nearly degenerate d orbitals Fe's Mössbauer splittings were mostly 1.6 to 3 times too large."}, "notes": ["The gradients are for atoms at rest. Vzz is the tensor's principal value of largest size. A coupling is the size of eQVzz/h, for the isotope's tabulated quadrupole moment Q (Stone, IAEA, INDC(NDS)-0833, 2021). A site's number counts its element's sites in the structure's order.", "Spin–orbit coupling is left out, which can move the gradients at and beside Cm and Po. In our tests it moved some heavy elements' by next to nothing, and Bi's in Bi₂Se₃ by over half.", "We haven't compared a gradient at Po1 and Po2 with measurement, so the known error doesn't cover it.", "The gradients are those of the magnetic state, whose order, uneven filling of the orbitals or slight distortion can give a site a gradient or an asymmetry that the structure's symmetry forbids. Where it makes a site's atoms differ, the largest is given. An NQR line leaves out the hyperfine field of that order, which would split it.", "The remaining notes are on the crystal's structure and ground state.", "Nearly all the compounds of Cm and Po from which the hull is built are copies of like elements' compounds, so a missing competing phase is likelier than usual.", "The ground state's band edges weren't searched for again with spin–orbit coupling, so its gap with that may be too wide. The ground state's two gaps alone don't show whether spin–orbit coupling has inverted the bands.", "Without spin–orbit coupling, the gap in r²SCAN+rVV10 of a compound of Pb, Bi or Po can be far wider than the real one, as it is in PbTe and Bi₂Te₃.", "With spin–orbit coupling a gap in r²SCAN+rVV10 is usually too narrow, unless the bands are inverted, so it needn't be nearer the real one than the gap without.", "r²SCAN+rVV10 can choose the wrong magnetic order, or give one to a crystal that really has none."], "caution": "Some of these results are doubtful; see the notes after them.", "structure": {"cell": {"a": 4.631, "b": 15.296, "c": 11.795}, "sites": [["Ba", "4c", 0, 0.2421, 0.25], ["Cm", "4a", 0, 0, 0], ["Ag", "4c", 0, 0.5327, 0.25], ["Po", "4c", 0, 0.9178, 0.25], ["Po", "8f", 0, 0.3571, 0.5521]], "relaxed_in": "r²SCAN+rVV10", "starting_structure": "a guess, made by putting other elements into another crystal's structure, with its cell estimated from like compounds, by learned potentials and a fit to DFT's volumes"}, "values": {"sites": {"Ba": {"Vzz_1e21_V_per_m2": -2.69, "asymmetry": 0.17, "Vzz_axis": "along a", "isotope": "137Ba", "quadrupole_coupling_size_MHz": 15.3, "highest_NQR_line_MHz": 7.71}, "Cm": {"Vzz_1e21_V_per_m2": null}, "Ag": {"Vzz_1e21_V_per_m2": 1.6, "asymmetry": 0.92}, "Po1": {"Vzz_1e21_V_per_m2": -26.0, "asymmetry": 0.28}, "Po2": {"Vzz_1e21_V_per_m2": 34.9, "asymmetry": 0.2}}}, "ground_state": {"method": "r²SCAN+rVV10", "program": "dft", "energy_above_hull_meV_per_atom": 0, "magnetic_order": "antiferromagnetic"}, "notes_on_the_results": {"notes": ["In 10²¹ V/m², Vzz comes out as +6.26 (asymmetry 0.70) at Cm. That isn't given as a value, since the f shell may be partly filled, and this calculation can't be relied on for which of its orbitals are filled.", "Where the asymmetry is near 1, Vzz's sign and axis say little."]}, "run_times": {"this_property": ["r²SCAN+rVV10 single point with electric field gradients (24 atoms, 48 k-points, spin-polarised): 2.3 min on 16 vCPUs (Intel Xeon)."]}}